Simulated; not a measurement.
{"formula": "KPO2NH", "space_group": "R-3", "property": "elastic stiffness", "method": {"name": "r²SCAN, from the stresses under strains of about 1% with the atoms relaxed, at 0 K", "program": "dft", "known_error": "In our tests of r²SCAN on semiconductors and insulators without moments, the bulk modulus was typically 6% from the measured one (167 crystals), and the shear modulus 4%, mostly too high (57)."}, "notes": ["The constants are the independent ones, in Voigt's notation, with x along a and y in the plane of a and b.", "The first three moduli are a polycrystal's, as Hill's means of Reuss's and Voigt's bounds, and they give the sound speeds and the Debye temperature. The hydrostatic bulk modulus is a single crystal's, in the limit of zero pressure. The minimum conductivity is Cahill's estimate of what vibrations alone would carry in the same solid fully disordered, at high temperature, and isn't the crystal's.", "An elastically stable crystal can still have unstable vibrations.", "The remaining notes are on the crystal's structure and ground state.", "The gap in r²SCAN is typically 20 to 30% too narrow, by our tests."], "structure": {"cell": {"a": 12.641, "c": 10.174}, "sites": [["K", "18f", 0.0376, 0.2636, 0.0902], ["P", "18f", 0.0229, 0.1472, 0.6976], ["O", "18f", 0.029, 0.1749, 0.8411], ["O", "18f", 0.0392, 0.2437, 0.6], ["N", "18f", 0.0211, 0.1332, 0.3379], ["H", "18f", 0.0284, 0.1696, 0.43]], "relaxed_in": "r²SCAN", "starting_structure": "a calculated one from the Materials Project"}, "values": {"bulk_modulus_GPa": 35.6, "shear_modulus_GPa": 19.5, "young_modulus_GPa": 49.5, "poisson_ratio": 0.27, "elastically_stable": true, "elastic_constants_GPa": {"C11": 62.0, "C12": 21.8, "C13": 21.3, "C33": 68.0, "C44": 17.8, "C14": 1.6, "C15": 1.1}, "density_g_per_cm3": 2.49, "hydrostatic_bulk_modulus_GPa": 35.6, "bulk_modulus_bounds_GPa": [35.6, 35.6], "shear_modulus_bounds_GPa": [19.3, 19.6], "universal_anisotropy_index": 0.08, "bulk_over_shear_modulus": 1.83, "young_moduli_along_x_y_z_GPa": [50.8, 50.8, 57.2], "linear_compressibilities_along_x_y_z_per_TPa": [9.75, 9.75, 8.6], "longitudinal_sound_speed_km_per_s": 4.98, "transverse_sound_speed_km_per_s": 2.8, "mean_sound_speed_km_per_s": 3.12, "debye_temperature_K": 394, "minimum_lattice_thermal_conductivity_W_per_m_K": 1.1}, "ground_state": {"method": "r²SCAN", "program": "dft", "energy_above_hull_meV_per_atom": 0, "magnetic_order": "none"}, "run_times": {"this_property": ["r²SCAN relaxation in a fixed cell for the elastic constants, 3 runs (36 atoms, 54 k-points): from 4 s (5 steps) to 4 s (7 steps) on one H100 GPU, summing to 12 s.", "r²SCAN relaxation in a fixed cell for the elastic constants, 2 runs (36 atoms, 54 k-points, 6 steps): 23 to 25 s each on 16 vCPUs (AMD EPYC).", "Together these used 13 vCPU-minutes and 12 s of an H100."]}}